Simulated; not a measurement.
{"formula": "CrFeAs", "space_group": "F-43m", "property": "Bader charges", "method": {"name": "r²SCAN, with Bader's analysis of the density", "program": "our DFT code", "known_error": "In our tests on over 100 crystals, our DFT code's and VASP's mean charges of an element differed by 0.01 e in the median, and by about 0.3 e at most, in perchlorates, where our DFT code's match a calculation with all the electrons."}, "notes": ["A Bader charge is not an oxidation state: in a salt it's usually smaller, and in an alloy it also counts how the atoms share the space.", "Our own script averages the atoms' charges, and gives any maximum of the density on a bond between two like atoms of a non-metal or metalloid to those atoms.", "Electrons between the atoms, as in an electride, count as an atom's unless the density has a maximum there.", "The remaining notes are on the crystal's structure and ground state.", "r²SCAN puts the magnetic metals Cr, Fe and Co too low in energy beside many of their compounds, so one that has been made can seem unstable, most of all where that element is among its competing phases.", "r²SCAN can give a metal moments that are too large, or that the real one lacks, and can choose the wrong order.", "r²SCAN's large moments on Cr made several metals' volumes over 5% too large in our tests."], "caution": "The crystal's structure or ground state is in some doubt; see the notes after the results.", "structure": {"cell": {"a": 5.667}, "sites": [["Cr", "4a", 0, 0, 0], ["Fe", "4c", 0.25, 0.25, 0.25], ["As", "4b", 0.5, 0.5, 0.5]], "relaxed_in": "r²SCAN", "starting_structure": "a calculated one from the Open Quantum Materials Database"}, "values": {"mean_charges_e": {"Cr": 0.83, "Fe": 0.0, "As": -0.83}, "mean_basin_volumes_Å3": {"Cr": 12.0, "Fe": 12.5, "As": 21.0}}, "ground_state": {"method": "r²SCAN", "program": "our DFT code", "energy_above_hull_meV_per_atom": 225, "magnetic_order": "ferrimagnetic"}, "notes_on_the_results": {"notes": ["The remaining notes are on the crystal's structure and ground state.", "Another structure of this formula, one built by analogy with a form of CrFeP, in space group Pnma, lies 113 meV per atom below the crystal."]}, "run_times": {"this_property": ["Our DFT code, r²SCAN single point with Bader charges (3 atoms, 17×17×17 k-mesh, spin-polarised): 48 s on 4 vCPUs (AMD EPYC)."]}}